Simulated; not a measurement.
{"formula": "Li4Be3(AsO4)3Cl", "space_group": "P-43n", "property": "lattice thermal conductivity", "of": {"temperature_K": 300}, "method": {"name": "the phonons' Boltzmann equation with three-phonon, four-phonon and isotope scattering, and wave-like tunnelling between branches, on forces from r²SCAN", "program": "The DFT code, phono3py 4.13 and FourPhonon 1.3, with our own scripts for the force constants", "known_error": "In our test of r²SCAN near 300 K on 44 crystals that are bonded in three dimensions, it lay typically 13% above single crystals' measured values and 50% above polycrystals', and one in ten was off by a factor of 2."}, "notes": ["The conductivity is a mean over directions, for the perfect lattice as it is at 0 K, whether or not that survives to this temperature.", "The force constants were fitted to the forces in 32 randomly displaced supercells, with Born charges found by perturbation theory with r²SCAN.", "The strongest bonds set the cubic forces' share, which says little of a loosely held atom.", "The carriers' medians are weighted by the heat that each mode carries, and that of the free path needn't be the product of the other two. These medians follow whichever modes still carry the heat, so more scattering can raise them.", "Branches are counted from the lowest at each wavevector.", "The phonons' mesh has 125 wavevectors, and a listed mode's share of the heat is that of all its equivalent wavevectors together. The modes nearest Γ also stand for the longer waves that the mesh misses, so their shares, and those of the lowest frequencies, depend on the mesh.", "Tunnelling between branches is in the conductivity, and is left out of the shares of the heat and of the medians.", "The crystal is taken as perfectly ordered, and any mixing of its elements on one kind of site, as in a solid solution, would usually lower the conductivity, and greatly if their masses differ widely.", "Wavevectors q are in the reciprocal axes of the conventional cell.", "The remaining notes are on the crystal's structure and ground state.", "The gap in r²SCAN is typically 20 to 30% too narrow, by our tests."], "values": {"conductivity_W_per_m_K": 14, "isotopically_pure_conductivity_W_per_m_K": 14, "conductivity_in_100_nm_grains_W_per_m_K": 5.9, "frequency_below_which_heat_is_carried_in_100_nm_grains_cm-1": {"50%": 71, "90%": 147}, "percent_of_heat_by_the_lowest_three_branches_in_100_nm_grains": 66, "lattice_thermal_diffusivity_mm2_per_s": 6.1, "isochoric_heat_capacity_MJ_per_m3_K": 2.27, "heat_carriers": {"median_free_path_nm": 140, "median_speed_km_per_s": 3.3, "median_lifetime_ps": 36, "percent_of_heat_capacity_that_carries_half_the_heat": 0.61}, "frequency_below_which_heat_is_carried_cm-1": {"50%": 53, "90%": 103}, "percent_of_heat_by_frequency_cm-1": {"0 to 40": 30, "40 to 60": 23, "60 to 80": 24, "80 to 100": 11, "100 to 120": 5, "120 to 140": 2, "over 140": 4}, "percent_of_heat_by_branch": {"1": 37, "2": 32, "3": 14, "4": 4, "5": 4, "6": 1, "7 to 138": 7}, "modes_that_carry_the_most_heat": [{"branch": 2, "at": "q = (1/5, 0, 0)", "equivalent_wavevectors": 6, "frequency_cm-1": 31, "speed_km_per_s": 3.8, "lifetime_ps": 150, "percent_of_heat": 10.9}, {"branch": 1, "at": "q = (1/5, 0, 0)", "equivalent_wavevectors": 6, "frequency_cm-1": 31, "speed_km_per_s": 3.8, "lifetime_ps": 150, "percent_of_heat": 10.9}, {"branch": 1, "at": "q = (1/5, 1/5, 0)", "equivalent_wavevectors": 12, "frequency_cm-1": 35, "speed_km_per_s": 3.0, "lifetime_ps": 100, "percent_of_heat": 8.0}, {"branch": 2, "at": "q = (1/5, 1/5, 0)", "equivalent_wavevectors": 12, "frequency_cm-1": 45, "speed_km_per_s": 3.6, "lifetime_ps": 62, "percent_of_heat": 6.8}, {"branch": 1, "at": "q = (2/5, 1/5, 0)", "equivalent_wavevectors": 24, "frequency_cm-1": 59, "speed_km_per_s": 3.3, "lifetime_ps": 40, "percent_of_heat": 5.7}, {"branch": 3, "at": "q = (1/5, 1/5, 0)", "equivalent_wavevectors": 12, "frequency_cm-1": 71, "speed_km_per_s": 5.9, "lifetime_ps": 16, "percent_of_heat": 4.5}, {"branch": 3, "at": "q = (1/5, 0, 0)", "equivalent_wavevectors": 6, "frequency_cm-1": 47, "speed_km_per_s": 5.7, "lifetime_ps": 26, "percent_of_heat": 4.2}, {"branch": 2, "at": "q = (2/5, 1/5, 1/5)", "equivalent_wavevectors": 24, "frequency_cm-1": 70, "speed_km_per_s": 3.2, "lifetime_ps": 31, "percent_of_heat": 3.9}], "heat_capacity_weighted_anharmonic_linewidth_percent_of_frequency": 1.1, "cubic_forces_at_classical_thermal_displacements_percent_of_harmonic": 16, "four_phonon_percent_of_heat_carrying_phonons_scattering": 6, "tunnelling_percent_of_conductivity": 4}, "structure": {"cell": {"a": 8.226}, "sites": [["Li", "8e", 0.171, 0.171, 0.171], ["Be", "6c", 0.25, 0.5, 0], ["As", "6d", 0.25, 0, 0.5], ["O", "24i", 0.0948, 0.3588, 0.6356], ["Cl", "2a", 0, 0, 0]], "relaxed_in": "r²SCAN", "starting_structure": "a measured one from the Crystallography Open Database"}, "ground_state": {"method": "r²SCAN", "program": "dft", "energy_above_hull_meV_per_atom": 0, "magnetic_order": "none"}, "notes_on_the_results": {"notes": ["The conductivity would be 6% higher without four-phonon scattering, and unchanged in the relaxation-time approximation.", "Our own correction for the longest sound waves, which phono3py's mesh samples poorly, gives 20% of the conductivity.", "The grains' walls are taken to scatter every phonon. The conductivity in grains includes 0.48 W/(m K) of tunnelling, which was calculated again with the walls' scattering added to the modes' widths.", "Tunnelling isn't calculated again for the mean values without four-phonon scattering and with one isotope of each element, but is held at 0.51 W/(m K).", "By the fitted force constants, the lowest optical mode at Γ is 113 cm⁻¹, with 83% of its kinetic energy on Cl; and the lowest mode of the waves that double the cell, at X, is 74 cm⁻¹, moving the atoms mostly across the wavevector, with 45% of its kinetic energy on As and 36% on O. A mode can be low because its atoms are heavy, so these shares needn't show which atom is held most loosely.", "A separate calculation of its harmonic spectrum, by frozen waves, found no imaginary mode at its own wavevectors."]}, "run_times": {"this_property": ["Drawing of randomly displaced supercells: 5 s on 4 vCPUs (AMD EPYC).", "r²SCAN single point, 36 runs: from 16 s (138 atoms, 4 k-points) to 47 s (230 atoms, 4 k-points) on 16 vCPUs (AMD EPYC), summing to 16 min.", "r²SCAN DFPT permittivity and Born charges with their ground state (46 atoms, 3×3×3 k-mesh, further k-points of its own for the field's response): 25 s on 16 vCPUs (AMD EPYC).", "phono3py and FourPhonon, phonon Boltzmann transport with three-phonon scattering and randomly sampled four-phonon processes, after a fit of force constants to given forces (46 atoms, 125 three-phonon q-points): 3.2 min on 16 vCPUs (Intel Xeon).", "Together these used 5.3 vCPU-hours."]}}